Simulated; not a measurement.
{"formula": "Ba(NH2)2", "space_group": "I4_1/amd", "property": "band gap", "method": {"name": "HSE06, without phonons or spin–orbit coupling, but for the values that name the coupling", "program": "dft", "known_error": "In our tests on 150 semiconductors to which it gave 1 to 4 eV, HSE06 missed the measured gap by 0.3 eV on average, and was up to about 1 eV too narrow in ionic ones."}, "notes": ["Coordinates of k are in the reciprocal axes of the conventional cell."], "caution": "The crystal's structure or ground state is in some doubt; see the notes after the results.", "values": {"band_gap_eV": 3.46, "gap_type": "indirect", "valence_top_at": "zone-boundary point k = (0, 0, 1)", "conduction_bottom_at": "Γ", "least_direct_gap_eV": 3.53, "least_direct_gap_at": "Γ", "band_gap_with_spin_orbit_eV": 3.44}, "structure": {"origin_choice": 2, "cell": {"a": 5.842, "c": 11.877}, "sites": [["Ba", "4a", 0, 0.75, 0.125], ["N", "8e", 0, 0.25, 0.1098], ["H", "16h", 0, 0.1126, 0.5866]], "relaxed_in": "r²SCAN", "starting_structure": "a calculated one, made by putting other elements into a structure from the Materials Project or the Crystallography Open Database and relaxing it with the learned potential PET-OMat"}, "ground_state": {"method": "r²SCAN", "program": "dft", "energy_above_hull_meV_per_atom": 16, "band_gap_eV": 2.54, "magnetic_order": "none"}, "notes_on_the_results": {"notes": ["The gap with spin–orbit coupling is HSE06's, less the 0.02 eV that the coupling takes from the gap in r²SCAN on this structure.", "The remaining notes are on the crystal's structure and ground state.", "The crystal lies 16 meV per atom above another structure of this formula, one from our own calculations in space group P-1."]}, "run_times": {"this_property": ["HSE06 single point with band energies (14 atoms, 75 k-points, bands at 2 k-points): 9 s on 16 vCPUs (AMD EPYC).", "r²SCAN+SOC single point with band energies (14 atoms, 75 k-points, with a search for the band edges over many further k-points): 7 s on 16 vCPUs (AMD EPYC).", "Together these used 4.3 vCPU-minutes.", "Of these, the runs added for a study of the band edges with spin–orbit coupling (methods run: r²SCAN+SOC) used 1.9 vCPU-minutes.", "A calculation may also rest on runs that weren't added for it."]}}